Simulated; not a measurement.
{"formula": "TlBi2O4Br", "space_group": "P4/mmm", "property": "orbital make-up of the electronic states", "method": {"name": "r²SCAN, with Löwdin's projections of the states", "program": "our DFT code", "known_error": "In our tests on 61 crystals, our DFT code and VASP agreed within 0.05 eV on a centre and 1 point on a share nine times in ten, but another choice of orbitals often changes a share by 10 to 60% of itself, and typically moves a centre by 0.1 eV, or by 0.3 for an early metal's d and 0.7 for a metal's p."}, "notes": ["Our DFT code projects the states on free atoms' orbitals, made orthogonal by Löwdin's method, and our own script averages over energy, so counts and shares are approximate.", "A shell's centre is the mean energy of the middle 80% of its filled states, over all its element's atoms, and its marks are the means around their 10% and 90% points. Its count includes its share of the bonds, so a formally empty shell has one too.", "What a shell has below the lowest energy that is counted, as in the 2s bands of N, O and F, is left out, so its count can be short.", "Energies are from the valence-band top, and states are counted down to −12 eV, or −17 for Tl 6s and Bi 6s. A shell may have gaps between its marks, so its centre is a mean and needn't be a level. Weight in a distant band can pull a mark far out, and the centre too.", "The shares of the highest filled and the lowest empty state are means over any states that are degenerate with them. Those within 0.3 eV can differ, since a flatter band nearby can outweigh that state.", "The rest of the states lies in shells that aren't named, such as most elements' outer s, or in no orbital, as between the atoms.", "These states are calculated without spin–orbit coupling, which would split Bi 6p, Br 4p and Tl 6p.", "The remaining notes are on the crystal's structure and ground state.", "The gap in r²SCAN is typically 20 to 30% too narrow, by our tests.", "With spin–orbit coupling a gap in r²SCAN is usually too narrow, so it needn't be nearer the real one than the gap without."], "values": {"filled_shells": {"Tl 6s": {"electrons_per_atom": 0.8, "centre_eV": -5.49, "lower_mark_eV": -6.8, "upper_mark_eV": -4.4}, "Tl 6p": {"electrons_per_atom": 0.7, "centre_eV": -3.3, "lower_mark_eV": -4.7, "upper_mark_eV": -1.8}, "Bi 6s": {"electrons_per_atom": 1.7, "centre_eV": -8.46, "lower_mark_eV": -10.2, "upper_mark_eV": -1.4}, "Bi 6p": {"electrons_per_atom": 1.5, "centre_eV": -3.38, "lower_mark_eV": -4.8, "upper_mark_eV": -1.4}, "Br 4p": {"electrons_per_atom": 5.6, "centre_eV": -1.68, "lower_mark_eV": -3.5, "upper_mark_eV": -0.8}, "O 2p": {"electrons_per_atom": 4.9, "centre_eV": -2.55, "lower_mark_eV": -6.0, "upper_mark_eV": -0.7}}, "shares_within_0.3_eV_of_the_valence_band_top_percent": {"O 2p": 61, "Br 4p": 21, "Bi 6s": 12, "Bi 6p": 5, "the rest": 2}, "shares_within_0.3_eV_of_the_conduction_band_bottom_percent": {"Bi 6p": 52, "O 2p": 17, "Tl 6s": 13, "Br 4p": 2, "Bi 6s": 1, "the rest": 17}, "shares_of_the_highest_filled_state_percent": {"O 2p": 56, "Br 4p": 21, "Bi 6s": 15, "Bi 6p": 6, "the rest": 1}, "shares_of_the_lowest_empty_state_percent": {"Bi 6p": 64, "O 2p": 10, "Tl 6s": 7, "the rest": 19}}, "structure": {"cell": {"a": 3.88, "c": 9.307}, "sites": [["Tl", "1a", 0, 0, 0], ["Bi", "2h", 0.5, 0.5, 0.2678], ["Br", "1b", 0, 0, 0.5], ["O", "4i", 0, 0.5, 0.1498]], "relaxed_in": "r²SCAN", "starting_structure": "a calculated one, made by putting other elements into a structure from the Materials Project or the Crystallography Open Database and relaxing it with the learned potential PET-OMat"}, "ground_state": {"method": "r²SCAN", "program": "our DFT code", "energy_above_hull_meV_per_atom": 0, "magnetic_order": "none"}, "run_times": {"this_property": ["Our DFT code, r²SCAN single point with density of states (8 atoms, 147 k-points, 1,176-point k-mesh for the density of states): 7 s on 16 vCPUs (Intel Xeon)."]}}